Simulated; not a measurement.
{"formula": "SrCu4Si2", "space_group": "I4/mcm", "property": "optical response and colour of a metal", "method": {"name": "r²SCAN", "program": "dft", "known_error": "In our tests on 21 metals, its reflectance near 633 nm missed the measured one by 4 percentage points in the median, but by 19 to 28 in copper, TiN and AuAl₂, and in an earlier test by 38 in VN."}, "notes": ["The spectrum is that of independent particles, without local fields or spin–orbit coupling. The free electrons' damping isn't calculated, but taken as 0.1 eV. The transitions between bands are smeared by 0.1 eV, and their lifetimes, which would smooth peaks and dips, are left out.", "A reflectance is a flat surface's at normal incidence, and the colour is that of its mirror reflection in daylight. They and ε are means over polarisations. The film is free-standing and has that mean ε, and the sunlight is AM1.5G. The sphere is far smaller than the wavelength, and a value for a range is a mean over photon energy. The dip is the lowest clear local minimum from 390 to 750 nm, and its place is only rough.", "r²SCAN puts the filled d bands of Cu too high, so any transitions from them begin too low, in a true metal by some tenths of an eV.", "The lowest plasmon is taken as the first energy at which ε₁ rises through zero with an ε₂ under 2, or under 5 if that zero is sharp. The strongest peak of energy loss can lie far higher. Over 8 eV ε₁ often grazes zero, so the plasmon can be many eV wide, and another zero could have counted. Its energy hasn't been tested against measurement."], "values": {"unscreened_plasma_energy_of_free_electrons_eV": 5.0, "least_unscreened_plasma_energy_over_polarisations_eV": 4.74, "polarisation_of_plasmon_and_onset": "along c", "lowest_plasmon_eV": 14.53, "interband_onset_eV": null, "reflectance_percent": {"450 nm": 43, "550 nm": 39, "633 nm": 41, "650 nm": 41}, "permittivity_at_633_nm": {"ε1": 2.2, "ε2": 10}, "dip_in_reflectance": {"wavelength_nm": 550, "reflectance_percent": 39}, "interband_ε2": {"0.5 eV": 35, "0.75 eV": 21, "1 eV": 16, "1.25 eV": 10, "1.5 eV": 9.7, "2 eV": 9.8, "3 eV": 15, "5 eV": 6.2}, "colour_CIELAB": {"L*": 69, "a*": 2, "b*": -4, "C*": 5}, "sunlight_absorbed_by_an_opaque_piece_percent": 46, "daylight_through_a_10_nm_film_percent": 38, "width_of_hyperbolic_range_eV": 0.0, "absorption_of_a_small_sphere_in_water_um2_per_um3": {"400 to 700 nm": 15, "700 to 1350 nm": 10}, "mean_interband_ε2_from_800_to_2500_nm": 17}, "structure": {"cell": {"a": 7.724, "c": 7.174}, "sites": [["Sr", "4a", 0, 0, 0.25], ["Cu", "16l", 0.1433, 0.6433, 0.164], ["Si", "8h", 0.3481, 0.8481, 0]], "relaxed_in": "r²SCAN", "starting_structure": "a calculated one from the Alexandria database"}, "ground_state": {"method": "r²SCAN", "program": "dft", "energy_above_hull_meV_per_atom": 48, "magnetic_order": "none"}, "notes_on_the_results": {"notes": ["The free electrons' plasma energy is 5.00 eV (4.7 across c and 5.5 along c). The plasmon is given for light polarised along c, where the crystal conducts best. That polarisation's ε₁ first rises through zero at 1.53 eV, but with an ε₂ of 7.0 that is too damped to count as a plasmon. The lowest zero that is sharp, or has little loss, is the plasmon at 14.53 eV.", "Up to 8 eV, the mean ε₂ of the transitions between bands has a local peak of 17 at 3.2 eV. For light polarised along c, the ε₂ of the transitions between bands is already over 1 at 0.3 eV, the lowest energy that is looked at, so no onset is given. A clear window, in which it stays under 1 just above the plasmon, is looked for only where the plasmon lies under 5 eV.", "At 633 nm, by axis, ε is 0.06 + 11i across c and 6.5 + 8.5i along c. Depending on the polarisation, it reflects 44% across c and 33% along c, a contrast of 11 points.", "Between 0.5 and 5 eV, a small sphere of it in water absorbs with its most prominent peak at 1.50 eV, where its cross-section for each volume is 16 μm² per μm³ and ε is −0.94 + 7.2i for the polarisation that absorbs most. By 5 eV that cross-section has risen further, to 83. The sphere's plasmon needs ε₁ near −3.5 and a small ε₂.", "From 1.54 eV to 1.95 eV, ε₁ is negative for one polarisation and positive for another, and that is the widest of several such stretches. But to count as hyperbolic it has to be larger in size than ε₂ in both, and no such range is 0.05 eV wide. Within that stretch it comes nearest at 1.57 eV, where ε is −1.8 + 12i across c and 0.95 + 6.9i along c."]}, "run_times": {"this_property": ["r²SCAN single point with independent-particle optics (14 atoms, 256 k-points, 171 bands, k·p interpolation between the k-points): 2.3 min on 4 vCPUs (Intel Xeon)."]}}